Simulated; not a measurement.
{"formula": "SrLa3Co", "space_group": "Cmmm", "property": "relaxed structure and formation energy", "method": {"name": "r²SCAN", "program": "dft", "known_error": "On alloys and other crystals with few anions or none in our tests, it missed measured formation enthalpies by 0.05 eV per atom and volumes by 1.5% on average. Its competing phases and elements may have used any of our builds. Put on one zero, their energies agreed within 0.13 meV per atom in nine of ten, but about one magnetic run in fifty ended in another state."}, "notes": ["A learned potential took the relaxation's first steps, and DFT finished it. No distortion of lower symmetry was looked for, except any that an order of spins or orbitals brings, so the crystal may be unstable against one.", "The hull is built from a list of measured and predicted phases of these elements, in the same method. Most of those were relaxed by a learned potential and then loosely by DFT, which in a few left the potential's cell as it was.", "In our tests the cohesive energies of 22 transition metals missed by 0.4 eV per atom on average, and a compound carries its elements' errors in proportion.", "The states at the Fermi level are averaged over about 0.1 eV.", "A label such as La1 counts that element's sites, in the structure's order.", "Our list of phases has no other structure of this formula, so none was compared.", "r²SCAN puts the magnetic metals Cr, Fe and Co too low in energy beside many of their compounds, so one that has been made can seem unstable, most of all where that element is among its competing phases. In our tests, the formation energies of CoSb, Co₂P, Zr₂Co, HfCo₂, FeGe, FeSi and Cr₃Si lay about 0.1 to 0.2 eV per atom above measured ones, but those of Pt's alloys with Cr or Fe (CrPt₃, FePt, FePt₃ and Fe₃Pt) lay about as far below."], "structure": {"cell": {"a": 8.303, "b": 16.151, "c": 5.484}, "sites": [["Sr", "4i", 0, 0.1232, 0], ["La", "4f", 0.25, 0.25, 0.5], ["La", "4h", 0.2802, 0, 0.5], ["La", "4i", 0, 0.3716, 0], ["Co", "4j", 0, 0.3677, 0.5]], "relaxed_in": "r²SCAN", "before_relaxation": {"source": "a calculated one from the Alexandria database", "space_group": "Cmmm", "cell": {"a": 8.063, "b": 15.924, "c": 5.697}, "sites": [["Sr", "4i", 0, 0.1258, 0], ["La", "4f", 0.25, 0.25, 0.5], ["La", "4h", 0.2716, 0, 0.5], ["La", "4i", 0, 0.3754, 0], ["Co", "4j", 0, 0.3698, 0.5]]}}, "values": {"formation_energy_eV_per_atom": 0.059, "energy_above_hull_meV_per_atom": 101, "cohesive_energy_eV_per_atom": 3.6, "band_gap_eV": 0.0, "states_at_fermi_level_per_eV_per_atom": 1.43, "unenhanced_sommerfeld_coefficient_mJ_per_K2_per_mol_of_atoms": 3.36, "density_g_per_cm3": 5.09, "volume_Å3_per_atom": 36.77, "magnetic_order": "none", "dimensions_of_bonding": 3, "is_polar": false, "nearest_neighbours_Å": {"La–Co": 2.74, "Sr–Sr": 3.98}, "neighbours": {"Sr": "1 Sr at 3.98 Å and 11 La at 4.00 to 4.15 Å [cuboctahedron]", "La1": "2 Co at 2.82 Å (180° apart), 8 La (4 at 3.96, 2 at 4.05 and 2 at 4.15 Å) and 4 Sr at 4.00 Å", "La2": "2 Co at 2.81 Å (99° apart), 7 La (1 at 3.65, 4 at 3.89 and 2 at 4.05 Å) and 4 Sr at 4.11 Å", "La3": "2 Co at 2.74 Å (177° apart), 9 La (4 at 3.89, 4 at 3.96 and 1 at 4.15 Å) and 3 Sr (1 at 4.01 and 2 at 4.15 Å)", "Co": "6 La (2 at 2.74, 2 at 2.81 and 2 at 2.82 Å) [octahedron, angles 81 to 95°]"}, "lowest_mixture_of_other_formulas": [{"formula": "La4Co", "space_group": "I4_1/amd", "share_of_atoms": 0.667, "formation_energy_eV_per_atom": -0.05, "structure_is_from": "Alexandria"}, {"formula": "Sr", "share_of_atoms": 0.2}, {"formula": "LaCo", "space_group": "P6_3/mmc", "share_of_atoms": 0.133, "formation_energy_eV_per_atom": -0.07, "structure_is_from": "our own calculations"}], "energy_above_that_mixture_meV_per_atom": 101}, "notes_on_the_results": {"notes": ["The formation energy is relative to fcc Sr (ferromagnetic in r²SCAN, unlike the real metal; the moments lower that metal by about 8 meV per Sr atom), double hcp La and ferromagnetic fcc Co (lower in r²SCAN than its usual form).", "No lower state came from starting with parallel or opposed spins. The relaxation ended with a net 0.26 μB in its cell of 10 atoms, which counts as only a trace, so the final run had no spin."]}, "run_times": {"relaxation_and_ground_state": ["The learned potential PET-OMat, first guess at the structure, which DFT may not use (10 atoms): 9 s on 4 vCPUs (AMD EPYC).", "r²SCAN single point, 11 runs (10 atoms): from 18 s (120 k-points, light settings) to 60 s (120 k-points, spin-polarised, light settings) on 4 vCPUs (AMD EPYC), summing to 7.9 min.", "r²SCAN single point (10 atoms, 120 k-points, spin-polarised, light settings): 62 s on 16 vCPUs (AMD EPYC).", "r²SCAN relaxation, 2 runs (10 atoms): 18 s (240 k-points, 4 steps) and 71 s (120 k-points, spin-polarised, 9 steps) on 16 vCPUs (AMD EPYC).", "r²SCAN single point with band energies (10 atoms, 120 k-points, bands at 118 k-points): 22 s on 16 vCPUs (AMD EPYC).", "Together these used 78 vCPU-minutes."]}}